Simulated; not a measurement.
{"formula": "La3Ag2Ga4", "space_group": "C2/m", "property": "electric field gradients and quadrupole couplings", "method": {"name": "r²SCAN", "program": "dft", "known_error": "In our tests on 74 crystals, 83 quadrupole couplings of various elements lay typically 10% from the measured ones, and within 25% four times in five, though small ones can be far off."}, "notes": ["The gradients are for atoms at rest. Vzz is the tensor's principal value of largest size. A coupling is the size of eQVzz/h, for the isotope's tabulated quadrupole moment Q (Stone, IAEA, INDC(NDS)-0833, 2021). A site's number counts its element's sites in the structure's order."], "caution": "Some of these results are doubtful; see the notes after them.", "values": {"sites": {"La1": {"Vzz_1e21_V_per_m2": -4.57, "asymmetry": 0.67, "isotope": "139La", "quadrupole_coupling_size_MHz": 22.8, "highest_NQR_line_MHz": 4.65}, "La2": {"Vzz_1e21_V_per_m2": 5.23, "asymmetry": 0.33, "isotope": "139La", "quadrupole_coupling_size_MHz": 26.1, "highest_NQR_line_MHz": 5.52}, "Ag": {"Vzz_1e21_V_per_m2": 17.6, "asymmetry": 0.05}, "Ga1": {"Vzz_1e21_V_per_m2": 6.86, "asymmetry": 0.4, "Vzz_axis": "at 74° to its shortest bond (to Ga)", "isotope": "69Ga", "quadrupole_coupling_size_MHz": 28.4, "highest_NQR_line_MHz": 14.6}, "Ga2": {"Vzz_1e21_V_per_m2": 5.56, "asymmetry": 0.82, "Vzz_axis": "at 79° to its shortest bond (to Ga)", "isotope": "69Ga", "quadrupole_coupling_size_MHz": 23.0, "highest_NQR_line_MHz": 12.7}}}, "structure": {"cell": {"a": 11.266, "b": 4.642, "c": 8.784, "beta": 111.32}, "sites": [["La", "2a", 0, 0, 0], ["La", "4i", 0.3278, 0, 0.3419], ["Ag", "4i", 0.3995, 0, 0.7304], ["Ga", "4i", 0.0275, 0, 0.3665], ["Ga", "4i", 0.2579, 0, 0.9236]], "relaxed_in": "r²SCAN", "starting_structure": "a calculated one from the Alexandria database"}, "ground_state": {"method": "r²SCAN", "program": "dft", "energy_above_hull_meV_per_atom": 42, "magnetic_order": "none"}, "notes_on_the_results": {"notes": ["By Löwdin's projections, Ga1's p orbital along the axis of Vzz holds 0.72 electrons, and the two across it 0.88 each on average; Ga2's p orbital along the axis of Vzz holds 0.69 electrons, and the two across it 0.80 each on average. These counts move charge from anions to cations, so they compare only between sites with like neighbours, and to about 0.03 electron. In our tests an imbalance of under 0.2 electron followed the gradient poorly.", "At La1, La2 and Ag, a coarser mesh of k-points may change the gradient by up to a quarter, or by 0.04 × 10²¹ V/m² where it is small.", "Where the asymmetry is near 1, Vzz's sign and axis say little."]}, "run_times": {"this_property": ["r²SCAN single point with electric field gradients, 2 runs (9 atoms): 21 s (972 k-points) and 53 s (1,920 k-points) on 16 vCPUs (AMD EPYC).", "r²SCAN single point (9 atoms, 480 k-points): 21 s on 16 vCPUs (AMD EPYC).", "Together these used 25 vCPU-minutes."]}}